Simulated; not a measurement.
{"formula": "C", "crystal": "diamond", "space_group": "Fd-3m", "property": "how much a point defect lowers the lattice thermal conductivity", "of": {"defect": "Li between the atoms", "charge": -1, "unpaired_electrons": 0, "masses_amu": {"Li": 6.9}, "1e20_per_cm3_as_percent_of_the_atoms": 0.056}, "series": ["Defects between the atoms in diamond, at a charge of −1, as scatterers of heat", "Li between the atoms in diamond, at each charge, as a scatterer of heat", "Li between the atoms in different crystals, at a charge of −1, as a scatterer of heat"], "method": {"programs": "VASP 6.6.1 for the forces, phono3py 4.13 for three-phonon scattering and the Boltzmann equation, FourPhonon 1.3 for four-phonon scattering, and our own scripts for the sum over the three lowest branches, isotope scattering (by Tamura's formula), relaxations, force constants and T-matrix", "steps": ["The defect's spin and starting structure were taken from a separate search of ours in VASP, among several structures.", "It was relaxed in r²SCAN in supercells of 64 and 216 sites, and from r²SCAN's structure in HSE06 and in PBEsol in 64, each at that method's own lattice constants, in a uniform background charge. Since one k-point can distort a defect in the small supercell, r²SCAN relaxed it there with 4 symmetric ones, and the force that one alone then leaves was taken out of the other two methods' relaxations. Its distances and stretching constants are given for the large supercell in r²SCAN, and for the small one in the other two.", "In each of those, force constants were calculated for the guest and its first neighbours, and for any far-moved or spin-bearing atoms and their neighbours, by moves of ±0.02 Å, with symmetry used for equivalent atoms. In r²SCAN's small supercell that was done for the nearest 14 atoms, out to about the second neighbours, and every method takes the outer ones' part from there. HSE06 and PBEsol take the change from the small supercell to the large one from r²SCAN. Further out, to about 7 Å, the change in the force constants comes from the defect's strain and the pure crystal's third-order constants.", "Each phonon's rate of scattering is the T-matrix's, which holds to all orders for one defect in an endless crystal (after Mingo and others, 2010). It's averaged over the defect's orientations, multiplied by the concentration, and added to the phonon's other rates. A rate that is given for a frequency is a weighted mean over the phonons within about 12% of it, each scaled to it as the fourth power (or within about 20% and as the square, for the pure crystal's). So near a sharp resonance it can be far from the rate at that very frequency. Mass and bonds interfere, so their separate parts don't add up to the whole. A resonance here is a frequency at which one scattering channel's phase shift rises through an odd multiple of π/2, where that channel scatters as strongly as it can. It may be sharp or very broad, and is counted only if the shift goes on by at least 0.1π before it falls back. The shifts are found with the crystal's spectrum smoothed over about 0.2% of its highest frequency, so a resonance that needs a sharper feature of that spectrum, such as a flat band's edge, isn't counted. In 200 tests on coarser grids of frequencies and wavevectors, 96% gave the same result within 3%. In the others the lowest resonance moved by up to 60%, or was found on only one grid.", "The pure crystal was relaxed in each method, at 0 K and with no thermal expansion. HSE06's was relaxed in r²SCAN with the hybrid's change in the forces and stress added, as found in a supercell of 64 atoms.", "Its harmonic force constants come from moving each atom by ±0.02 Å, in r²SCAN in a supercell of 216 atoms. HSE06's and PBEsol's are those, plus the method's own difference from r²SCAN in 64 atoms. Each supercell has one k-point, away from Γ, and a cutoff of 420 eV.", "Its third- and fourth-order constants were fitted to the forces in small, randomly shaken supercells, in r²SCAN and in PBEsol. HSE06 has no fit of its own. It takes r²SCAN's, with the third order multiplied by 1.06, the ratio of the two methods' cubic forces in one shaken supercell.", "The conductivity is the lattice's alone, with three-phonon, four-phonon and natural isotope scattering, and is a mean over directions unless one is named. Relaxation times were summed over a mesh of 29,791 wavevectors, except in the three lowest branches, which our own script summed over 6,000 distinct ones that crowd towards Γ. There the three- and four-phonon rates are interpolated, with the three-phonon ones near Γ calculated on meshes two and four times as fine. For longer waves than were calculated, both are taken to fall as the square of the frequency. What the full solution of the Boltzmann equation adds to the relaxation times' result was taken from a mesh of 9,261 wavevectors, and the tunnelling between branches was added."], "known_error": "This method missed our pass mark against measurements at 300 K. For 11 impurities that give few free carriers, r²SCAN's added thermal resistivity is typically off by a factor of 1.6, either way, where the mark was 1.5. The worst three are off by 2.5 to 3, and the conductivity itself typically by 22%. Of 21 pairs of their samples that differ clearly, 15 are in the right order. A twelfth impurity gave no result. No interstitial is in that check. It's much worse for dopants that give free carriers. For five in Si, 3C-SiC and GaN, the measured added resistivity is typically four times r²SCAN's, and can be far more, probably because the carriers' own scattering is left out. So these values aren't those of a crystal with that many free carriers. The change in the force constants is cut off beyond the nearest atoms, in every method alike. Against r²SCAN's own forces for a frozen sound wave, on ten dopants, that put the bonds' part of the scattering off by about 10% in the middle of the acoustic band, and by a typical factor of 1.5 (2.7 at worst) at the lowest frequencies tested, either way. Against published calculations of 12 defects, r²SCAN's added resistivity is within 40% for nine. For three shallow dopants it's about two to four times smaller than theirs, which we haven't explained."}, "results": {"r²SCAN": {"mean_conductivity_at_300_K_without_free_carriers_W_per_m_K": {"pure": 2250, "1e17 per cm³": 2240, "1e18 per cm³": 2160, "1e19 per cm³": 1640, "1e20 per cm³": 773, "1e21 per cm³": 314}, "defects_per_cm3_that_lower_it_by": {"a tenth": 2.6e+18, "half": 3.6e+19}, "with_1e20_defects_per_cm3": {"fall_at_300_K_percent": 66, "added_thermal_resistivity_at_300_K_m_K_per_kW": 0.85, "conductivity_at_300_K_with_part_of_the_scattering_W_per_m_K": {"the change of the bonds alone, as if the guest had no mass": 820}, "other_conductivities_W_per_m_K": {"at 200 K": {"pure": 4770, "with_defects": 1660}, "at 400 K": {"pure": 1540, "with_defects": 571}, "at 600 K": {"pure": 964, "with_defects": 442}, "with boundaries that limit free paths to 20 nm, at 300 K": {"pure": 77.9, "with_defects": 62.0}, "with boundaries that limit free paths to 100 nm, at 300 K": {"pure": 314, "with_defects": 168}, "with boundaries that limit free paths to 1000 nm, at 300 K": {"pure": 1220, "with_defects": 386}}, "below_which_half_of_the_heat_is_carried_by_relaxation_times_at_300_K": {"frequency_THz": {"pure": 14}, "free_path_nm": {"pure": 500}}, "mean_scattering_rates_of_phonons_at_300_K_per_ns": {"4 THz": {"by_the_defects": 0.24, "by_their_bonds_alone": 0.22, "in_the_pure_crystal": 4.3}, "6 THz": {"by_the_defects": 1.4, "by_their_bonds_alone": 1.2, "in_the_pure_crystal": 8.7}, "8 THz": {"by_the_defects": 5.2, "by_their_bonds_alone": 4.5, "in_the_pure_crystal": 13}, "12 THz": {"by_the_defects": 48, "by_their_bonds_alone": 33, "in_the_pure_crystal": 19}, "16 THz": {"by_the_defects": 160, "by_their_bonds_alone": 110, "in_the_pure_crystal": 21}, "24 THz": {"by_the_defects": 120, "by_their_bonds_alone": 120, "in_the_pure_crystal": 40}}}, "lowest_resonance": {"frequency_THz": 16}, "the_guest's_neighbours": [{"to": "1 C", "distance_Å": 1.61, "stretching_constant_eV_per_Å2": 17.3}, {"to": "1 C", "distance_Å": 1.64, "stretching_constant_eV_per_Å2": 16.5}, {"to": "3 C", "distance_Å": 1.74, "stretching_constant_eV_per_Å2": 10.3}, {"to": "2 C", "distance_Å": 1.83, "stretching_constant_eV_per_Å2": 7.1}, {"to": "2 C", "distance_Å": 1.89, "stretching_constant_eV_per_Å2": 5.1}], "principal_stiffnesses_against_moving_that_atom_alone_eV_per_Å2": {"Li": [18.5, 20.5, 37.2]}}, "HSE06": {"mean_conductivity_at_300_K_without_free_carriers_W_per_m_K": {"pure": 2510, "1e17 per cm³": 2500, "1e18 per cm³": 2410, "1e19 per cm³": 1860, "1e20 per cm³": 899, "1e21 per cm³": 365}, "defects_per_cm3_that_lower_it_by": {"a tenth": 2.8e+18, "half": 4e+19}, "with_1e20_defects_per_cm3": {"fall_at_300_K_percent": 64, "added_thermal_resistivity_at_300_K_m_K_per_kW": 0.71, "conductivity_at_300_K_with_part_of_the_scattering_W_per_m_K": {"the change of the bonds alone, as if the guest had no mass": 954}, "other_conductivities_W_per_m_K": {"at 200 K": {"pure": 5440, "with_defects": 1910}, "at 400 K": {"pure": 1700, "with_defects": 657}, "at 600 K": {"pure": 1060, "with_defects": 504}, "with boundaries that limit free paths to 20 nm, at 300 K": {"pure": 79.3, "with_defects": 64.1}, "with boundaries that limit free paths to 100 nm, at 300 K": {"pure": 323, "with_defects": 179}, "with boundaries that limit free paths to 1000 nm, at 300 K": {"pure": 1300, "with_defects": 424}}, "below_which_half_of_the_heat_is_carried_by_relaxation_times_at_300_K": {"frequency_THz": {"pure": 14}, "free_path_nm": {"pure": 580}}, "mean_scattering_rates_of_phonons_at_300_K_per_ns": {"4 THz": {"by_the_defects": 0.21, "by_their_bonds_alone": 0.19, "in_the_pure_crystal": 3.3}, "6 THz": {"by_the_defects": 1.2, "by_their_bonds_alone": 1.1, "in_the_pure_crystal": 6.9}, "8 THz": {"by_the_defects": 4.5, "by_their_bonds_alone": 3.8, "in_the_pure_crystal": 11}, "12 THz": {"by_the_defects": 41, "by_their_bonds_alone": 29, "in_the_pure_crystal": 17}, "16 THz": {"by_the_defects": 150, "by_their_bonds_alone": 100, "in_the_pure_crystal": 19}, "24 THz": {"by_the_defects": 110, "by_their_bonds_alone": 100, "in_the_pure_crystal": 38}}}, "lowest_resonance": {"frequency_THz": 16}, "the_guest's_neighbours": [{"to": "1 C", "distance_Å": 1.6, "stretching_constant_eV_per_Å2": 17.8}, {"to": "1 C", "distance_Å": 1.63, "stretching_constant_eV_per_Å2": 16.9}, {"to": "3 C", "distance_Å": 1.73, "stretching_constant_eV_per_Å2": 10.5}, {"to": "2 C", "distance_Å": 1.81, "stretching_constant_eV_per_Å2": 7.5}, {"to": "2 C", "distance_Å": 1.88, "stretching_constant_eV_per_Å2": 5.0}], "principal_stiffnesses_against_moving_that_atom_alone_eV_per_Å2": {"Li": [18.5, 20.6, 38.4]}}, "PBEsol": {"mean_conductivity_at_300_K_without_free_carriers_W_per_m_K": {"pure": 2220, "1e17 per cm³": 2210, "1e18 per cm³": 2130, "1e19 per cm³": 1640, "1e20 per cm³": 781, "1e21 per cm³": 314}, "defects_per_cm3_that_lower_it_by": {"a tenth": 2.8e+18, "half": 3.9e+19}, "with_1e20_defects_per_cm3": {"fall_at_300_K_percent": 65, "added_thermal_resistivity_at_300_K_m_K_per_kW": 0.83, "conductivity_at_300_K_with_part_of_the_scattering_W_per_m_K": {"the change of the bonds alone, as if the guest had no mass": 829}, "other_conductivities_W_per_m_K": {"at 200 K": {"pure": 4770, "with_defects": 1670}, "at 400 K": {"pure": 1510, "with_defects": 577}, "at 600 K": {"pure": 934, "with_defects": 443}, "with boundaries that limit free paths to 20 nm, at 300 K": {"pure": 79.5, "with_defects": 63.4}, "with boundaries that limit free paths to 100 nm, at 300 K": {"pure": 319, "with_defects": 171}, "with boundaries that limit free paths to 1000 nm, at 300 K": {"pure": 1210, "with_defects": 389}}, "below_which_half_of_the_heat_is_carried_by_relaxation_times_at_300_K": {"frequency_THz": {"pure": 14}, "free_path_nm": {"pure": 490}}, "mean_scattering_rates_of_phonons_at_300_K_per_ns": {"4 THz": {"by_the_defects": 0.26, "by_their_bonds_alone": 0.24, "in_the_pure_crystal": 4.1}, "6 THz": {"by_the_defects": 1.5, "by_their_bonds_alone": 1.3, "in_the_pure_crystal": 8.2}, "8 THz": {"by_the_defects": 5.7, "by_their_bonds_alone": 4.8, "in_the_pure_crystal": 13}, "12 THz": {"by_the_defects": 55, "by_their_bonds_alone": 37, "in_the_pure_crystal": 19}, "16 THz": {"by_the_defects": 160, "by_their_bonds_alone": 110, "in_the_pure_crystal": 22}, "24 THz": {"by_the_defects": 110, "by_their_bonds_alone": 120, "in_the_pure_crystal": 42}}}, "lowest_resonance": {"frequency_THz": 16}, "the_guest's_neighbours": [{"to": "1 C", "distance_Å": 1.61, "stretching_constant_eV_per_Å2": 17.0}, {"to": "1 C", "distance_Å": 1.63, "stretching_constant_eV_per_Å2": 16.6}, {"to": "3 C", "distance_Å": 1.73, "stretching_constant_eV_per_Å2": 10.3}, {"to": "2 C", "distance_Å": 1.82, "stretching_constant_eV_per_Å2": 7.3}, {"to": "2 C", "distance_Å": 1.88, "stretching_constant_eV_per_Å2": 4.9}, {"to": "1 C", "distance_Å": 2.04, "stretching_constant_eV_per_Å2": 2.0}], "principal_stiffnesses_against_moving_that_atom_alone_eV_per_Å2": {"Li": [18.5, 20.3, 36.1]}}}, "agreement": "At 300 K, 1e20 of these defects per cm³ lower the mean conductivity by 66% in r²SCAN, 64% in HSE06 and 65% in PBEsol. So the methods agree closely on the added resistivity, whose largest value is 1.19 times the smallest. The lowest resonance is at 16 THz in r²SCAN, 16 THz in HSE06 and 16 THz in PBEsol.", "structure": {"host": {"cell_in_Å": {"r²SCAN": {"a": 3.561}, "HSE06": {"a": 3.543}, "PBEsol": {"a": 3.555}}, "sites_in_r²SCAN": [["C", "8a", 0.125, 0.125, 0.125]], "origin_choice": 2, "starting_structure": "a measured one from the Crystallography Open Database"}, "the_guest's_place_in_r²SCAN_as_fractions_of_the_cell": [0.891, 0.39, 0.803], "nearby_atoms_in_r²SCAN_in_Å_from_the_guest_with_x_along_a_and_y_in_the_plane_of_a_and_b": [["Li", 0.0, 0.0, 0.0], ["C", 1.1, 1.09, -0.47], ["C", -1.04, -1.03, -0.75], ["C", 0.86, -0.96, 1.17], ["C", -0.96, 0.86, 1.17], ["C", -0.25, -0.24, -1.71], ["C", 1.81, 0.02, 0.28], ["C", 0.02, 1.81, 0.28], ["C", -0.07, -1.87, 0.24], ["C", -1.88, -0.07, 0.24], ["C", -0.05, -0.05, 2.05], ["C", 0.79, -0.97, -2.44], ["C", -0.98, 0.79, -2.44]]}, "notes": {"on all the methods": ["These values are for this defect alone, spread at random, with no clusters or precipitates. The higher concentrations may be far more than the crystal can dissolve.", "A charged defect comes with free carriers or with other defects that balance its charge, and their own scattering is left out, as is any heat that carriers conduct. For a shallow dopant, the free carriers can scatter more than the dopant does.", "Spin–orbit coupling is left out.", "In r²SCAN, the added resistivity at 1e20 per cm³ changes by 0.71% without the finest mesh of wavevectors, by relaxation times, and by 1.2% if the second neighbours' own force constants come from the strain alone.", "In the small supercell, one k-point leaves a force of up to 0.48 eV/Å in r²SCAN on the structure that was relaxed with several. So the defect feels its periodic images strongly there, and the other methods' differences from r²SCAN are less sure.", "The pure crystal's own force constants and scattering rates were calculated once beforehand, in 65 core-hours, which the runs below leave out.", "VASP prints its BRMIX warning once in a charged cell's first, rough run, since that starts from neutral atoms' density. That one is harmless."]}, "run_times": ["r²SCAN relaxation in VASP (65 atoms): 225 s on 32 vCPUs (Intel Xeon).", "r²SCAN relaxation in VASP, 2 runs (65 to 217 atoms): 35 to 493 s each on 16 vCPUs (AMD EPYC).", "r²SCAN force constants in VASP, 6 runs (65 to 217 atoms): 643 to 2,352 s each on 16 vCPUs (AMD EPYC, Intel Xeon).", "the change in the force constants, and the supercell's stability, 4 runs: 2 s each on 4 vCPUs (AMD EPYC).", "the T-matrix, and the Boltzmann equation in phono3py, 3 runs: 408 to 442 s each on 16 vCPUs (AMD EPYC).", "the scattering's phase shifts, for any resonances, 3 runs: 86 to 99 s each on 16 vCPUs (AMD EPYC).", "HSE06 relaxation in VASP (65 atoms): 164 s on 16 vCPUs (AMD EPYC).", "HSE06 force constants in VASP (65 atoms): 2,632 s on 16 vCPUs (AMD EPYC).", "PBEsol relaxation in VASP (65 atoms): 32 s on 16 vCPUs (AMD EPYC).", "PBEsol force constants in VASP (65 atoms): 340 s on 16 vCPUs (AMD EPYC)."]}